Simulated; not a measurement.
{"formula": "In6SnBi2", "space_group": "C2/m", "property": "Mössbauer parameters", "of": {"nucleus": "119Sn"}, "method": {"name": "r²SCAN+rVV10", "program": "dft", "known_error": "In our tests its isomer shifts missed 27 measured ones by 0.12 mm/s on average, and its splittings were typically a quarter off, and too large for tin(II)."}, "notes": ["The parameters are for atoms at rest. Velocities are for the γ ray of 23.87 keV. The splitting has the sign of eQVzz, for the excited level's tabulated quadrupole moment Q of −132 mb (Stone, IAEA, INDC(NDS)-0833, 2021).", "The isomer shift is against CaSnO₃ or SnO₂, from the density at the nucleus by a straight line that is fitted to the measured shifts of 27 sites. How well it ranks similar crystals hasn't been tested.", "Spin–orbit coupling is left out, which can move the gradients at and beside In, Sn and Bi. In our tests it moved some heavy elements' by next to nothing, and Bi's in Bi₂Se₃ by over half.", "Where the asymmetry is near 1, the signs and Vzz's axis say little."], "caution": "The crystal's structure or ground state is in some doubt; see the notes after the results.", "values": {"sites": {"Sn": {"isomer_shift_mm_per_s": 2.65, "quadrupole_splitting_mm_per_s": 1.15, "Vzz_1e21_V_per_m2": -12.4, "asymmetry": 0.85, "Vzz_axis": "at 36° to its shortest bond (to In)"}}}, "structure": {"cell": {"a": 13.691, "b": 4.248, "c": 8.811, "beta": 97.1}, "sites": [["In", "4i", 0.0583, 0, 0.666], ["In", "4i", 0.2801, 0, 0.3496], ["In", "4i", 0.3334, 0, 0.023], ["Sn", "2a", 0, 0, 0], ["Bi", "4i", 0.3858, 0, 0.69]], "relaxed_in": "r²SCAN+rVV10", "starting_structure": "a calculated one from the Alexandria database"}, "ground_state": {"method": "r²SCAN+rVV10", "program": "dft", "energy_above_hull_meV_per_atom": 50, "magnetic_order": "none"}, "notes_on_the_results": {"notes": ["By Löwdin's projections, Sn's valence shell holds 1.53 s and 2.40 p electrons, of which the p orbital along the axis of Vzz holds 0.89 electrons, and the two across it 0.76 each on average. These counts move charge from anions to cations, so they compare only between sites with like neighbours, and to about 0.03 electron. In our tests an imbalance of under 0.2 electron followed the gradient poorly. In a few test crystals an s electron was worth about +3.6 mm/s of shift, and a p electron −0.4.", "The remaining notes are on the crystal's structure and ground state.", "The crystal's relaxation moved far from the starting structure."]}, "run_times": {"this_property": ["r²SCAN+rVV10 single point with electric field gradients, 2 runs (9 atoms): 21 s (810 k-points) and 39 s (1,600 k-points) on 16 vCPUs (AMD EPYC).", "r²SCAN+rVV10 single point (9 atoms, 384 k-points): 19 s on 16 vCPUs (AMD EPYC).", "Together these used 21 vCPU-minutes."]}}